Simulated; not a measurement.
{"step": "Ir(acac)(CO)2* → Ir(CH3C(O)CC(CH3)O)(CO)2* + H*", "covered_by": "NH*, 9 in the cell, or 5.6 a nm²", "abbreviations": {"acac": "acetylacetonate, C5H7O2"}, "face": "Ir(111)", "about": "Part of a network of reactions for the thermal atomic layer deposition of Ir on itself. The slab was cut from the crystal at rev-vdW-DF2's lattice (a = 3.859 Å), and is 11.1 Å thick, with its lowest 67% of atoms held. In rev-vdW-DF2's tests of this slab with Cl, CO and an adatom, a finer k-mesh than the energies' moved an energy of adsorption by up to 0.02 eV (1.0%), a wider cell (where the site was the same) by 0.05 eV (2.3%), and more held layers by 0.06 eV (2.9%), where the percentages are of those energies' mean size.", "method": "Plane-wave PAW DFT in our DFT code. rev-vdW-DF2 made the structures and vibrations, from starts that learned potentials proposed, and r²SCAN+rVV10, optB88-vdW and RPBE are single points on those structures. optB88-vdW is close kin to rev-vdW-DF2, so their agreement shows little. RPBE has no dispersion, so it binds large fragments too weakly, to the slab and to each other. A star marks what is adsorbed. Energies are electronic, with no zero-point energy unless they say so. PET-MAD ran with D3 dispersion. The slab is Ir150, with its lowest 100 atoms held, in a cell of 1.61 nm² by 30 Å, with a dipole correction. Its k-mesh is 2×2 shifted for structures and 3×3 shifted for energies, which are extrapolated from a Gaussian smearing of 0.2 eV. Each energy had a search for lower electronic states. rev-vdW-DF2's also tested for a magnet, and the other methods have spin only where it found one. In a bond or a structure the slab's atoms are marked (s) and the layer's (l), and z is from the slab's highest atom under the layer alone. Atoms count as bonded within 1.22 times the sum of their covalent radii plus 0.1 Å, and hollows of different stacking aren't told apart. Wavenumbers are with the slab held still, so by the reduced mass the stretch of a bond to one of its atoms is too low, by up to about half where that atom is much the lighter. The layer is held still too, so the stretch of a heavy atom's bond to one of its light atoms can be several times too low. The layer's copies are spectators, and whatever the equation names is added to them. Every structure has that same count, which stay whole on the slab but are arranged anew, and its energy is taken against the layer alone, as its own search arranged it, which needn't be the lowest way. What is added can squeeze the spectators into the rest of a small cell, which can cost more than on a wide face at this coverage. Only a metal atom that is added, bare or in a complex, may bond to spectators, and not if one of its ligands is their like. Any other bond to one counts as another species, and so as another step. Whether such a layer would form, or last at a process's temperature, isn't tested here. Each reactant and product is at its lowest found, in a cell of its own with the whole layer. But Ir(acac)(CO)2* was sought by landing the free molecule, so a lower form may lie behind a barrier. A path may pass through such a form, and the values still count from the given one.", "the_layer_alone_in_rev-vdW-DF2": {"copies_by_their_bonds": {"N to 3 Ir": 9}}, "search": "The learned potential PET-MAD began 18 scans and 40 guesses with the bonds half made, tried tops in 80 further arrangements of the spectators, and refined the lowest. Another search began from a low pose of Ir(acac)(CO)2* that DFT had relaxed, and DFT also tried pulling that apart. DFT tried only the lowest few paths, and a lower one may exist. Moves between sites, of the spectators too, are taken to be faster than the step.", "known_errors": ["Against 15 barriers of small molecules on Ru, Rh, Ir and NiAl, derived from measurements (three are those of functionals that match molecular beams, one of them RPBE), the mean absolute error was 0.41 eV (46% of the mean size) in rev-vdW-DF2, 0.50 (55%) in r²SCAN+rVV10, 0.35 (39%) in optB88-vdW and 0.16 (18%) in RPBE. On average rev-vdW-DF2 put the 7 from the gas 0.56 eV (77%) too low, the 5 splittings on the surface 0.29 eV (31%) too low and the 3 recombinations 0.28 eV (22%) too high. In rev-vdW-DF2, 29 differences between them of over 0.2 eV (0.87 on average) were 58% off, and 86% had the right sign. So rev-vdW-DF2 missed our pass mark (0.2 eV and 25%, with differences under 50% off and 85% right in sign). RPBE met it. Trends between faces are barely tested. No measured case had a halogen, a precursor or a large ligand, or was on Mo or a silicide.", "In all 26 whole reactions that were checked against tabulated enthalpies (of metal halides, carbonyls and RuO₄), all four methods put the way from the gaseous precursor to the film too far uphill, by a mean 1.6 to 1.9 eV a molecule (47% to 57% of the mean size). Their spread doesn't show this error, and how it's shared among the steps is unknown.", "That check is of clean faces. Among spectators only two values were checked, water's binding among O on Ru and CO's barrier to burning among O on Rh (with 0.44 of a layer, against the measured 0.5), and the mean absolute error was 0.18 eV (20% of the mean size) in rev-vdW-DF2, 0.33 (37%) in r²SCAN+rVV10, 0.18 (21%) in optB88-vdW and 0.27 (30%) in RPBE. These are too few for a pass.", "A lower arrangement may exist. A fragment that is no step's reactant has seldom had such a start.", "Of 161 random states and tops on covered faces, a search twice as long from another seed found one lower by over 0.1 eV for 29 (18%), by 1.12 eV at most, and only a higher one for 25. It found one for 1 of the 2 that had none.", "In 14 random cases with no spin in the narrower cells, VASP's r²SCAN+rVV10 gave the saddles' heights over their two ends within 0.008 eV of this program's on average (1.0% of their mean size), and 0.04 eV at worst."], "outcome": "The top is a saddle that was converged on DFT's forces, with a negative curvature along its mode. DFT relaxations from its two sides gave the structures before and after it. Those could stop at 0.05 eV/Å, so either may be a shelf and no true minimum.", "top_above_the_reactants_eV": {"covered": {"rev-vdW-DF2": 1.28, "r²SCAN+rVV10": 1.2, "optB88-vdW": 1.48, "RPBE": 1.87, "range": "0.67 eV, 46% of their mean size (0.28 eV without RPBE)"}, "clean": {"rev-vdW-DF2": 1.02, "r²SCAN+rVV10": 0.99, "optB88-vdW": 1.22, "RPBE": 1.53}}, "top_above_the_free_molecule_eV": {"covered": {"rev-vdW-DF2": -1.12, "r²SCAN+rVV10": -1.77, "optB88-vdW": -0.98, "RPBE": 1.78, "range": "3.55 eV, 251% of their mean size (0.79 eV without RPBE)", "signs": "differ, but only by RPBE's"}, "clean": {"rev-vdW-DF2": -1.97, "r²SCAN+rVV10": -2.58, "optB88-vdW": -1.78, "RPBE": 0.57}}, "rise_of_the_top_from_the_clean_face_eV": {"rev-vdW-DF2": 0.85, "r²SCAN+rVV10": 0.81, "optB88-vdW": 0.8, "RPBE": 1.21, "range": "0.41 eV, 45% of their mean size (0.05 eV without RPBE)", "signs": "agree"}, "entrance": "PET-MAD pressed the molecule through the layer onto the slab and lifted it off in several ways, and DFT relaxed only the highest point of the lowest one or two, with the height of its centre held and springs that keep its bonds from stretching far, which can raise it. A point whose layer then moved by over 0.8 Å is passed over, so the easiest way in may be lower. It lay 3.1 Å from the slab, and at -0.62 eV against the free molecule in rev-vdW-DF2. So no clear barrier over the gas was seen, but the potential may hide one further in.", "rates": {"about": "By transition-state theory, at kT/h over the highest in free energy of the top and the two sides, with no tunnelling, diffusion or count of equivalent paths. Where two fragments meet, a constant is per site, and is to be multiplied by both coverages. The adsorbate's atoms vibrate harmonically on a rigid slab, with imaginary modes and those under 50 cm⁻¹ raised to that, which understates the entropy of what is loosely bound. They leave out the layer's own vibrations and the entropy of its arrangements. The products apart have no energy here, so no rise to them is counted.", "°C": [200, 300, 400], "forward": {"rev-vdW-DF2_zero_point_change_to_the_top_eV": -0.18, "rev-vdW-DF2_prefactor_over_the_top_at_300_°C_per_s": "1.7e+12", "log10_rate_constant_per_s": {"rev-vdW-DF2": [0.5, 2.6, 4.1], "r²SCAN+rVV10": [1.4, 3.3, 4.7], "optB88-vdW": [-1.7, 0.8, 2.6], "RPBE": [-5.8, -2.6, -0.3], "range": [7.2, 5.9, 5.0], "range_without_RPBE": [3.1, 2.5, 2.1]}}, "from_the_gas": {"about": "Of an ideal gas that is trapped at every collision, and then either leaves or takes this step, on 15 sites a nm². It assumes a free way to where the path begins, which may be a ready hole in the layer, so the real chance may be orders of magnitude lower.", "collisions_per_site_and_s_at_10_Pa": [4300.0, 3900.0, 3600.0], "log10_chance_per_collision_if_the_way_in_is_free": {"rev-vdW-DF2": [0.0, 0.0, 0.0], "r²SCAN+rVV10": [0.0, 0.0, 0.0], "optB88-vdW": [0.0, 0.0, 0.0], "RPBE": [-24.7, -21.6, -19.4], "range": [24.7, 21.6, 19.4], "range_without_RPBE": [0.0, 0.0, 0.0]}}}, "in_rev-vdW-DF2": {"apart": {"Ir(acac)(CO)2*": "Ir to 3 Ir; C to 1 Ir (×2)"}, "along_the_path": {"before": {"eV_against_the_top_on_the_structures_mesh": -0.15, "parting_C8–H9_Å": 1.15, "bonded": "Ir to 3 Ir; C to 1 Ir (×3); H to 1 Ir"}, "top": {"eV_against_the_top_on_the_structures_mesh": 0.0, "parting_C8–H9_Å": 1.47, "bonded": "Ir to 3 Ir; C to 1 Ir (×2); C to 2 Ir; H to 1 Ir"}, "after": {"eV_against_the_top_on_the_structures_mesh": -0.35, "parting_C8–H9_Å": 2.29, "bonded": "Ir to 3 Ir; C to 1 Ir (×2); C to 2 Ir; H to 1 Ir"}}, "at_the_top": {"bonds_to_the_slab_Å": {"Ir1–Ir(s)": [2.58, 2.69, 2.73], "C6–Ir(s)": [2.22], "C8–Ir(s)": [2.13, 2.18], "H9–Ir(s)": [1.66], "C16–Ir(s)": [1.98]}, "own_bonds_Å": {"C2–C6": 1.52, "Ir1–O7": 2.02, "C6–O7": 1.36, "C6–C8": 1.54, "C8–C10": 1.5, "C10–C11": 1.5, "C10–O15": 1.25, "Ir1–C16": 2.05, "C16–O17": 1.19, "Ir1–C18": 1.85, "C18–O19": 1.17}, "bader_charge_e": -0.57, "bader_charges_e": {"Ir1": 0.73, "C2": 0.02, "C6": 0.53, "O7": -1.0, "C8": -0.22, "C10": 0.89, "C11": -0.02, "O15": -1.08, "C16": 0.78, "O17": -1.12, "C18": 0.94, "O19": -1.14}, "work_function_eV": {"the_layer_alone": 3.59, "with_it": 4.04}, "wavenumbers_cm-1": "656i 60 75 84 94 98 108 115 137 147 153 175 217 236 248 252 271 276 349 387 439 458 467 485 490 520 534 554 587 625 666 684 795 864 934 954 993 1010 1104 1134 1183 1323 1326 1401 1405 1414 1429 1541 1753 1939 1987 2910 2915 2969 2992 3027 3037", "to_the_nearest_spectators_Å": ["O17–H(l) 2.33", "H5–N(l) 2.63", "H3–H(l) 2.69"], "structure_Å": "Ir1 0.00 0.00 2.04; C2 -3.95 -1.08 2.86; H3 -3.99 -2.18 2.89; H4 -3.78 -0.72 3.89; H5 -4.90 -0.69 2.48; C6 -2.78 -0.64 1.99; O7 -1.63 -1.06 2.59; C8 -2.75 0.85 1.59; H9 -4.19 1.14 1.53; C10 -2.43 1.76 2.74; C11 -3.48 2.63 3.36; H12 -4.26 1.99 3.80; H13 -3.97 3.25 2.59; H14 -3.05 3.26 4.14; O15 -1.30 1.68 3.27; C16 1.46 1.43 1.99; O17 2.00 2.07 2.84; C18 1.10 -1.11 3.02; O19 1.83 -1.87 3.53; Ir(s) -1.39 1.11 -0.03; Ir(s) 0.04 -1.19 -0.25; Ir(s) 1.36 1.16 0.03; Ir(s) -2.79 -1.24 -0.15; Ir(s) -4.07 1.16 -0.12; H(l) 1.49 4.22 2.13; N(l) -6.80 -1.91 1.13; H(l) -5.36 -4.37 2.15"}}, "notes": ["The two faces' tops are bound in unlike ways, so their difference includes a change of path."], "run_times": ["a search for a fragment's layers with the learned potential PET-MAD (200 atoms): 5,851 s on 16 vCPUs (AMD EPYC).", "anneals by molecular dynamics, and relaxations with a learned potential, and not DFT (168 atoms): 184 s on one shared H100.", "relaxations with a learned potential, and not DFT (168 atoms): 2 s on one shared H100.", "rev-vdW-DF2 relaxation of a slab in our DFT code, 5 runs (168 atoms): 226 to 360 s each on 16 vCPUs (AMD EPYC, Intel Xeon).", "a run of our DFT code that needed more memory, 3 runs (168 to 187 atoms): 270 to 372 s each on 16 vCPUs (AMD EPYC).", "rev-vdW-DF2 single point on a slab in our DFT code, with a search for lower electronic states, 3 runs (168 to 187 atoms): 961 to 1,170 s each on 32 vCPUs (AMD EPYC).", "a search for a fragment's poses with the learned potential PET-MAD (169 atoms): 3,458 s on 16 vCPUs (AMD EPYC).", "a search for a step's saddles with the learned potential PET-MAD, 3 runs (169 to 187 atoms): 1,026 to 5,520 s each on 16 vCPUs (AMD EPYC, Intel Xeon).", "a search for a fragment's poses among spectators with the learned potential PET-MAD (187 atoms): 2,451 s on 16 vCPUs (AMD EPYC).", "rev-vdW-DF2 search for a saddle and its ends in our DFT code, with the learned potential PET-MAD choosing the steps, 3 runs (187 atoms): 2,970 to 7,503 s each on 16 vCPUs (AMD EPYC, Intel Xeon).", "r²SCAN+rVV10 single point on a slab in our DFT code, with a search for lower electronic states, 2 runs (168 to 187 atoms): 834 to 989 s each on 16 vCPUs (AMD EPYC, Intel Xeon).", "optB88-vdW single point on a slab in our DFT code, with a search for lower electronic states, 2 runs (168 to 187 atoms): 304 to 352 s each on 16 vCPUs (AMD EPYC).", "RPBE single point on a slab in our DFT code, with a search for lower electronic states, 2 runs (168 to 187 atoms): 168 to 457 s each on 16 vCPUs (AMD EPYC, Intel Xeon).", "rev-vdW-DF2 single point on a slab in our DFT code, with a search for lower electronic states (168 atoms): 190 s on 16 vCPUs (Intel Xeon).", "rev-vdW-DF2 force constants of an adsorbate by finite differences in our DFT code, 4 runs (187 atoms): 1,568 to 6,592 s each on 16 vCPUs (AMD EPYC, Intel Xeon)."]}